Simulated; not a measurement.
{"series": "Core levels after adsorption of oxidants on bare Rh(111)", "what_changes": "the oxidant", "about": "These values are gathered from the members' own records, and the series may have further members that aren't given here. A pair of members is compared in the methods that have both. The methods disagree on it if two put it in opposite orders, each by more than any stated margin, and it's otherwise too close to tell if one is within that margin. Signs are counted likewise. A percentage is null where the mean size is within the margin. Agreement between methods doesn't show that they're right.", "quantities": [{"quantity": "O 1s binding energy from the Fermi level, in eV", "methods_and_checks": ["Plane-wave PAW DFT in VASP 6.6.1, as the difference of total energies with and without a core hole, corrected on a surface for the hole's periodic images. Each functional takes the same structure, which r²SCAN+rVV10 in our DFT code relaxed, mostly from a learned potential's proposal. Each element's binding energies are tied to one measured line, so the functionals' agreement on their size shows little, and it's their changes between members that test them. The runs have a frozen core, and on our test molecules r²SCAN's 2p shifts of Al, Si, P and S were on average 6 to 7% larger than all-electron PySCF's, by up to 0.6 eV, and some metals' were off by as large a share or more. A small shift whose initial- and final-state parts nearly cancel can be off by a larger one. A member with unlike atoms of an element gives the sort that its note names. Unless the quantity names an element, that atom can be of another element from one member to the next, as the one that binds comes first. Outside metals each face has its own zero, its vacuum level, so a change of binding energy between faces includes that of their potentials, and spectra wouldn't show it as it stands. Members can differ in their site and coverage, and their own records have the known errors."], "members": [{"member": "H2O", "note": "1s of O in H2O, bonded to 2 H, and to Rh of the surface", "r²SCAN": 533.15, "RPBE": 533.07, "PBEsol": 533.0}, {"member": "H2O2", "note": "1s of O in H2O2, bonded to H and O, and to Rh of the surface", "r²SCAN": 533.1, "RPBE": 532.99, "PBEsol": 533.04}, {"member": "O2", "note": "1s of O in O2, bonded to O, and to 2 Rh of the surface", "r²SCAN": 531.2, "RPBE": 531.34, "PBEsol": 531.55}, {"member": "O3", "note": "1s of O in O3, bonded to O, and to Rh of the surface", "r²SCAN": 530.44, "RPBE": 530.47, "PBEsol": 530.63}, {"member": "N2O", "note": "1s of O in N2O, bonded to N", "r²SCAN": 530.6, "RPBE": 530.64, "PBEsol": 530.73}], "agreement": {"margin": 0.1, "all methods": {"on_each_member's_sign": {"agree": 5, "disagree": 0}, "on_each_pair's_order": {"agree": 8, "disagree": 0, "too_close_to_tell": 2}}, "RPBE against r²SCAN": {"on_each_member's_sign": {"agree": 5, "disagree": 0}, "on_each_pair's_order": {"agree": 9, "disagree": 0, "too_close_to_tell": 1}, "mean_difference": 0.004, "mean_absolute_difference_as_percent_of_the_mean_size": 0.0, "mean_absolute_difference_in_changes_between_members_as_percent_of_their_mean_size": 7.8}, "PBEsol against r²SCAN": {"on_each_member's_sign": {"agree": 5, "disagree": 0}, "on_each_pair's_order": {"agree": 8, "disagree": 0, "too_close_to_tell": 2}, "mean_difference": 0.092, "mean_absolute_difference_as_percent_of_the_mean_size": 0.0, "mean_absolute_difference_in_changes_between_members_as_percent_of_their_mean_size": 15.8}}}, {"quantity": "shift of the named atom's line from the free molecule's, in eV", "methods_and_checks": ["Plane-wave PAW DFT in VASP 6.6.1, as the difference of total energies with and without a core hole, corrected on a surface for the hole's periodic images. Each functional takes the same structure, which r²SCAN+rVV10 in our DFT code relaxed, mostly from a learned potential's proposal. Each element's binding energies are tied to one measured line, so the functionals' agreement on their size shows little, and it's their changes between members that test them. The runs have a frozen core, and on our test molecules r²SCAN's 2p shifts of Al, Si, P and S were on average 6 to 7% larger than all-electron PySCF's, by up to 0.6 eV, and some metals' were off by as large a share or more. A small shift whose initial- and final-state parts nearly cancel can be off by a larger one. A member with unlike atoms of an element gives the sort that its note names. Unless the quantity names an element, that atom can be of another element from one member to the next, as the one that binds comes first. Outside metals each face has its own zero, its vacuum level, so a change of binding energy between faces includes that of their potentials, and spectra wouldn't show it as it stands. Members can differ in their site and coverage, and their own records have the known errors."], "members": [{"member": "H2O", "note": "1s of O in H2O, bonded to 2 H, and to Rh of the surface; counted from free H2O's O bonded to 2 H", "r²SCAN": -1.61, "RPBE": -1.86, "PBEsol": -1.61}, {"member": "H2O2", "note": "1s of O in H2O2, bonded to H and O, and to Rh of the surface; counted from free H2O2's O bonded to H and O", "r²SCAN": -2.64, "RPBE": -2.89, "PBEsol": -2.64}, {"member": "O3", "note": "1s of O in O3, bonded to O, and to Rh of the surface; counted from free O3's O bonded to O", "r²SCAN": -6.17, "RPBE": -6.14, "PBEsol": -5.85}, {"member": "N2O", "note": "1s of N in N2O, bonded to N, and to 2 Rh of the surface; counted from free N2O's N bonded to N", "r²SCAN": -5.98, "RPBE": -5.82, "PBEsol": -5.5}], "agreement": {"margin": 0.1, "all methods": {"on_each_member's_sign": {"agree": 4, "disagree": 0}, "on_each_pair's_order": {"agree": 6, "disagree": 0}}, "RPBE against r²SCAN": {"on_each_member's_sign": {"agree": 4, "disagree": 0}, "on_each_pair's_order": {"agree": 6, "disagree": 0}, "mean_difference": -0.0775, "mean_absolute_difference_as_percent_of_the_mean_size": 4.2, "mean_absolute_difference_in_changes_between_members_as_percent_of_their_mean_size": 8.9}, "PBEsol against r²SCAN": {"on_each_member's_sign": {"agree": 4, "disagree": 0}, "on_each_pair's_order": {"agree": 6, "disagree": 0}, "mean_difference": 0.2, "mean_absolute_difference_as_percent_of_the_mean_size": 4.9, "mean_absolute_difference_in_changes_between_members_as_percent_of_their_mean_size": 10.3}}}, {"quantity": "shift from the substrate's own line, of a surface atom that the species has changed, in eV", "methods_and_checks": ["Plane-wave PAW DFT in VASP 6.6.1, as the difference of total energies with and without a core hole, corrected on a surface for the hole's periodic images. Each functional takes the same structure, which r²SCAN+rVV10 in our DFT code relaxed, mostly from a learned potential's proposal. Each element's binding energies are tied to one measured line, so the functionals' agreement on their size shows little, and it's their changes between members that test them. The runs have a frozen core, and on our test molecules r²SCAN's 2p shifts of Al, Si, P and S were on average 6 to 7% larger than all-electron PySCF's, by up to 0.6 eV, and some metals' were off by as large a share or more. A small shift whose initial- and final-state parts nearly cancel can be off by a larger one. A member with unlike atoms of an element gives the sort that its note names. Unless the quantity names an element, that atom can be of another element from one member to the next, as the one that binds comes first. Outside metals each face has its own zero, its vacuum level, so a change of binding energy between faces includes that of their potentials, and spectra wouldn't show it as it stands. Members can differ in their site and coverage, and their own records have the known errors."], "members": [{"member": "H2O", "note": "3d5/2 of surface Rh bonded to 9 Rh, and to O of the species", "r²SCAN": -0.2, "RPBE": -0.24, "PBEsol": -0.22}, {"member": "H2O2", "note": "3d5/2 of surface Rh bonded to 9 Rh, and to O of the species", "r²SCAN": -0.15, "RPBE": -0.19, "PBEsol": -0.17}, {"member": "O2", "note": "3d5/2 of surface Rh bonded to 9 Rh, and to O of the species", "r²SCAN": -0.18, "RPBE": -0.2, "PBEsol": -0.2}, {"member": "O3", "note": "3d5/2 of surface Rh bonded to 9 Rh, and to O of the species", "r²SCAN": 0.07, "RPBE": 0.04, "PBEsol": 0.04}, {"member": "N2O", "note": "3d5/2 of surface Rh bonded to 9 Rh, and to N of the species", "r²SCAN": -0.17, "RPBE": -0.19, "PBEsol": -0.19}], "agreement": {"margin": 0.1, "all methods": {"on_each_member's_sign": {"agree": 4, "disagree": 0, "too_close_to_tell": 1}, "on_each_pair's_order": {"agree": 4, "disagree": 0, "too_close_to_tell": 6}}, "RPBE against r²SCAN": {"on_each_member's_sign": {"agree": 4, "disagree": 0, "too_close_to_tell": 1}, "on_each_pair's_order": {"agree": 4, "disagree": 0, "too_close_to_tell": 6}, "mean_difference": -0.03, "mean_absolute_difference_as_percent_of_the_mean_size": 19.5, "mean_absolute_difference_in_changes_between_members_as_percent_of_their_mean_size": 10.5}, "PBEsol against r²SCAN": {"on_each_member's_sign": {"agree": 4, "disagree": 0, "too_close_to_tell": 1}, "on_each_pair's_order": {"agree": 4, "disagree": 0, "too_close_to_tell": 6}, "mean_difference": -0.022, "mean_absolute_difference_as_percent_of_the_mean_size": 14.3, "mean_absolute_difference_in_changes_between_members_as_percent_of_their_mean_size": 3.5}}}]}